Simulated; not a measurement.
{"formula": "SrPt", "space_group": "Cmcm", "property": "Bader charges", "method": {"name": "r²SCAN, with Bader's analysis of the density", "program": "our DFT code", "known_error": "In our tests on over 100 crystals, our DFT code's and VASP's mean charges of an element differed by 0.01 e in the median, and by about 0.3 e at most, in perchlorates, where our DFT code's match a calculation with all the electrons."}, "notes": ["A Bader charge is not an oxidation state: in a salt it's usually smaller, and in an alloy it also counts how the atoms share the space.", "Our own script averages the atoms' charges, and gives any maximum of the density on a bond between two like atoms of a non-metal or metalloid to those atoms.", "Electrons between the atoms, as in an electride, count as an atom's unless the density has a maximum there.", "The values leave out spin–orbit coupling."], "caution": "The crystal's structure or ground state is in some doubt; see the notes after the results.", "structure": {"cell": {"a": 4.241, "b": 11.098, "c": 4.492}, "sites": [["Sr", "4c", 0, 0.1411, 0.25], ["Pt", "4c", 0, 0.429, 0.25]], "relaxed_in": "r²SCAN", "starting_structure": "a calculated one from the Alexandria database"}, "values": {"mean_charges_e": {"Sr": 1.35, "Pt": -1.35}, "mean_basin_volumes_Å3": {"Sr": 19.5, "Pt": 33.4}}, "ground_state": {"method": "r²SCAN", "program": "our DFT code", "energy_above_hull_meV_per_atom": 34, "magnetic_order": "none"}, "notes_on_the_results": {"notes": ["The remaining notes are on the crystal's structure and ground state.", "The crystal lies 34 meV per atom above another structure of this formula, one built by analogy with a form of BaPt, in space group P6_3/mmc."]}, "run_times": {"this_property": ["Our DFT code, r²SCAN single point with Bader charges (4 atoms, 1,944 k-points): 42 s on 4 vCPUs (Intel Xeon)."]}}